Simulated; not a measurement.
{"property": "energy of a planar fault", "host": "InP", "host_structure": "zinc-blende", "fault": "intrinsic stacking fault on (1 1 1)", "series": ["The intrinsic stacking fault on (1 1 1) in zinc-blende crystals", "Planar faults in zinc-blende InP"], "definition": "The energy is the excess over the perfect crystal, for each unit of the fault's area.", "method": "r²SCAN, with plane waves and PAW, in a periodic cell of 28 atoms with no vacuum, and one fault in its 48 Å. The stacking defines the structure, so none was searched for. The atoms and the cell relaxed along the normal, keeping the threefold symmetry. The plane waves faded out smoothly about a cutoff of 360 eV, with Gaussian smearing of 0.01 eV, and energies are taken to zero width. It was relaxed on 7×7×1 k-points, and its energy is on 11×11×1. The DFT code's search for lower electronic states ran on each final structure, and included magnetic ones. HSE06, PBEsol and LDA repeated it as single points on r²SCAN's structures, at 300, 300 and 300 eV. The structures were scaled by 0.995 for PBEsol and 0.987 for LDA, which brings the pure host to that functional's own volume. HSE06 took the coarser mesh, and its energies add r²SCAN's change from that to the finer one. TASK gave band edges alone. There is no spin–orbit coupling, and no vibration or temperature. Neighbours are listed out to 3.12 Å, or to 1.22 times the nearest one's distance if that is more.", "known_errors": "Against measured intrinsic, I2 and single Shockley faults in 20 semiconductors, the median error was 10% (6 mJ/m²) in r²SCAN, 11% in HSE06, 18% in PBEsol and 29% in LDA. r²SCAN missed by a factor of 1.7 to 4.6 in ZnO, where it was low, and in GaN, InN, BeO, ZnS and ZnSe, where it was high. Other stackings' energies weren't checked. Cells half as long again moved 14 faults' energies by 1.2 mJ/m² (0.5%) on average, and at most by 9 (2.5%).", "fault_energy_mJ_per_m2": {"r2SCAN": 20.2, "HSE06": 17.3, "PBEsol": 19.9, "LDA": 23.1}, "agreement": "The methods agree on the sign. They span 5.8, or 29% of their mean size.", "beyond_DFT": {"about": "The random-phase approximation on r²SCAN's orbitals, in the DFT code, for unrelaxed and evenly spaced layers in a cell of 16 atoms, on 8×8×2 k-points, at 570 eV with screening to 300. The estimate adds its difference from r²SCAN there to r²SCAN's relaxed energy. On 19 measured faults such estimates had a median error of 16% (4 mJ/m²), against about 10% for r²SCAN.", "in_that_cell_mJ_per_m2": {"r2SCAN": 20.4, "RPA": 18.4}, "RPA_estimate_mJ_per_m2": 18.3}, "band_edges": {"about": "These are one-electron levels of the repeated cell, with no exciton. Each shift is from the perfect crystal's edge, aligned by the atoms' potentials midway between faults, and a narrowing over the gap means that the bands overlap. r²SCAN looked for the edges at the crystal's valleys and along lines of the plane's zone, and the other functionals took its best k-points, which are in the cell's first two reciprocal vectors. A share is a level's within 4 Å of a fault's middle, where 21% of the atoms lie. A level that the fault binds weakly or repels depends on the faults' spacing, and on the field that their steps of potential leave between them. A shift away from the gap comes from the repetition, and a lone fault has none. Against 12 measured falls of an exciton's energy at stacking faults, HSE06's narrowing had a median error of 23% (0.03 eV). It was within 15% for six of seven faults in 4H-SiC and 78% too large for the (4,1) fault, and 31 to 52% too small in GaN, ZnO and GaAs. Other boundaries' levels weren't checked. Cells half as long again moved five narrowings by 0.02 eV (14%) on average, and more than doubled 3C-SiC's, which is polar.", "HSE06": {"perfect_gap_eV": 1.35, "narrowing_eV": -0.004, "last_filled_level": {"shift_eV": 0.008, "share_near_a_fault": 0.35, "k_in_the_plane": [0.0, 0.0]}, "first_empty_level": {"shift_eV": 0.013, "share_near_a_fault": 0.18, "k_in_the_plane": [0.0, 0.0]}}, "r2SCAN": {"perfect_gap_eV": 1.03, "narrowing_eV": -0.004, "last_filled_level": {"shift_eV": 0.009, "share_near_a_fault": 0.34, "k_in_the_plane": [0.0, 0.0]}, "first_empty_level": {"shift_eV": 0.013, "share_near_a_fault": 0.18, "k_in_the_plane": [0.0, 0.0]}}, "TASK": {"perfect_gap_eV": 1.811, "narrowing_eV": -0.006, "last_filled_level": {"shift_eV": 0.008, "share_near_a_fault": 0.31, "k_in_the_plane": [0.0, 0.0]}, "first_empty_level": {"shift_eV": 0.014, "share_near_a_fault": 0.17, "k_in_the_plane": [0.0, 0.0]}}, "agreement_on_the_narrowing": "Every method is within 0.01 of zero."}, "rise_in_an_electron's_potential_energy_across_the_fault_towards_the_cation_face_eV": {"r2SCAN": 0.03, "HSE06": 0.038, "PBEsol": 0.023, "LDA": 0.017}, "at_the_fault_r2SCAN": {"energy_for_each_cell_of_the_plane_meV": 19.0, "area_of_that_cell_ang2": 15.11, "on_the_coarser_mesh_mJ_per_m2": 19.9, "expansion_along_the_normal_ang": 0.017, "before_relaxing_mJ_per_m2": 20.6, "layers_by_cubic_or_hexagonal_stacking": "cccccchhcccccc", "nearest_inequivalent_atoms": [{"element": "P", "height_ang": -3.85, "stacking": "cubic", "neighbours_ang": "4 In at 2.558", "bader_charge_e": -0.98}, {"element": "In", "height_ang": -2.99, "stacking": "hexagonal", "neighbours_ang": "3 P at 2.559, 1 P at 2.564", "bader_charge_e": 0.98}, {"element": "P", "height_ang": -0.43, "stacking": "hexagonal", "neighbours_ang": "3 In at 2.559, 1 In at 2.564", "bader_charge_e": -0.99}, {"element": "In", "height_ang": 0.43, "stacking": "hexagonal", "neighbours_ang": "3 P at 2.559, 1 P at 2.564", "bader_charge_e": 0.98}, {"element": "P", "height_ang": 2.99, "stacking": "hexagonal", "neighbours_ang": "3 In at 2.557, 1 In at 2.564", "bader_charge_e": -0.98}, {"element": "In", "height_ang": 3.84, "stacking": "cubic", "neighbours_ang": "4 P at 2.557", "bader_charge_e": 0.98}]}, "perfect_crystal_r2SCAN": {"space_group": "F-43m (216)", "unstrained_cell_to_which_the_indices_refer": {"a_ang": 5.907, "b_ang": 5.907, "c_ang": 5.907, "alpha": 90.0, "beta": 90.0, "gamma": 90.0}, "bulk_modulus_at_fixed_shape_and_sites_GPa": 68, "unstrained_gap_eV": 1.03, "atoms": [{"element": "P", "neighbours_ang": "4 In at 2.558", "bader_charge_e": -0.98}, {"element": "In", "neighbours_ang": "4 P at 2.558", "bader_charge_e": 0.98}]}, "structure_r2SCAN": {"space_group": "P3m1 (156)", "cell_ang": [[4.177, 0.0, 0.0], [2.088, 3.617, 0.0], [0.0, 0.0, 47.762]], "atoms_ang": ["In 0.000 0.000 -0.009", "P 0.000 0.000 2.549", "In 4.177 2.411 3.401", "P 4.177 2.411 5.959", "In 2.088 1.206 6.812", "P 2.088 1.206 9.370", "In 0.000 0.000 10.222", "P 0.000 0.000 12.780", "In 4.177 2.411 13.632", "P 4.177 2.411 16.190", "In 2.088 1.206 17.042", "P 2.088 1.206 19.599", "In 0.000 0.000 20.456", "P 0.000 0.000 23.020", "In 2.088 1.206 23.876", "P 2.088 1.206 26.440", "In 0.000 0.000 27.292", "P 0.000 0.000 29.849", "In 4.177 2.411 30.702", "P 4.177 2.411 33.260", "In 2.088 1.206 34.112", "P 2.088 1.206 36.670", "In 0.000 0.000 37.522", "P 0.000 0.000 40.080", "In 4.177 2.411 40.933", "P 4.177 2.411 43.491", "In 2.088 1.206 44.343", "P 2.088 1.206 46.901"]}, "run_times": ["r²SCAN relaxation of the perfect crystal, in the DFT code (2 atoms): 7 s on 8 vCPUs (AMD EPYC).", "r²SCAN relaxation of a fault, with single points of it and of the perfect crystal, in the DFT code (28 atoms): 146 s on 16 vCPUs (AMD EPYC).", "HSE06 single points on r²SCAN's structures, in the DFT code (28 atoms): 23 s on one H200.", "PBEsol search for the perfect crystal's volume, in the DFT code (2 atoms): 4 s on 8 vCPUs (AMD EPYC).", "PBEsol single points on r²SCAN's structures, in the DFT code (28 atoms): 44 s on 16 vCPUs (AMD EPYC).", "LDA search for the perfect crystal's volume, in the DFT code (2 atoms): 4 s on 8 vCPUs (AMD EPYC).", "LDA single points on r²SCAN's structures, in the DFT code (28 atoms): 51 s on 16 vCPUs (AMD EPYC).", "TASK single points on r²SCAN's structures, in the DFT code (28 atoms): 83 s on 16 vCPUs (AMD EPYC).", "r²SCAN single points with the RPA's energy, on short unrelaxed cells, in the DFT code (16 atoms): 90 s on one H200."]}